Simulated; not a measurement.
{"formula": "Co3OF5", "space_group": "P-1", "property": "Bader charges", "method": {"name": "r²SCAN+U (U = 2.3 eV on Co), with Bader's analysis of the density", "program": "our DFT code", "known_error": "In our tests on over 100 crystals, our DFT code's and VASP's mean charges of an element differed by 0.01 e in the median, and by about 0.3 e at most, in perchlorates, where our DFT code's match a calculation with all the electrons."}, "notes": ["Sites are numbered by element in the order of the structure's list, and are given only where an element's atoms differ by 0.05 e or more.", "A Bader charge is not an oxidation state: in a salt it's usually smaller, and in an alloy it also counts how the atoms share the space.", "Our own script averages the atoms' charges, and gives any maximum of the density on a bond between two like atoms of a non-metal or metalloid to those atoms.", "The remaining notes are on the crystal's structure and ground state.", "In our tests on five chlorides and bromides, the gap in r²SCAN with a U was up to 1.5 eV too narrow. We have tested no fluoride, whose gap may be several eV too narrow.", "r²SCAN+U can choose the wrong magnetic order, or give one to a crystal that really has none."], "structure": {"cell": {"a": 5.579, "b": 5.625, "c": 7.393, "alpha": 72.1, "beta": 72.54, "gamma": 69.96}, "sites": [["Co", "1a", 0, 0, 0], ["Co", "1b", 0, 0, 0.5], ["Co", "2i", 0.326, 0.327, 0.1728], ["Co", "2i", 0.3706, 0.2989, 0.6667], ["O", "2i", 0.3557, 0.9694, 0.3333], ["F", "2i", 0.0598, 0.6135, 0.6669], ["F", "2i", 0.1076, 0.1065, 0.6998], ["F", "2i", 0.2324, 0.2376, 0.9598], ["F", "2i", 0.3063, 0.6931, 0.003], ["F", "2i", 0.4293, 0.4371, 0.3717]], "relaxed_in": "r²SCAN+U (U = 2.3 eV on Co)", "starting_structure": "a calculated one from the Materials Project"}, "values": {"mean_charges_e": {"Co": 1.63, "O": -1.06, "F": -0.77}, "charges_of_unlike_sites_e": {"Co1": 1.55, "Co2": 1.55, "Co3": 1.55, "Co4": 1.8}, "mean_basin_volumes_Å3": {"Co": 8.7, "O": 13.0, "F": 12.4}}, "ground_state": {"method": "r²SCAN+U", "program": "our DFT code", "energy_above_hull_meV_per_atom": 43, "magnetic_order": "ferrimagnetic", "kind_of_order_is_decided_in_this_method": false}, "run_times": {"this_property": ["Our DFT code, r²SCAN+U single point with Bader charges (18 atoms, 210 k-points, spin-polarised): 78 s on 16 vCPUs (AMD EPYC)."]}}